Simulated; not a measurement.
{"formula": "Cs2Zn(N3)4", "space_group": "Pca2_1", "property": "effective masses", "method": {"name": "r²SCAN without spin–orbit coupling or phonons, as the bare bands' conductivity masses, averaged over each edge's carriers at 300 K", "program": "The DFT code and BoltzTraP2 26.3.1"}, "notes": ["A carrier's mass is the harmonic mean over directions.", "The distance to the next band is the least at one k-point, among the states within 0.1 eV of the edge.", "A density-of-states mass gives the effective density of states at 300 K, and can lie under the conductivity mass where a band isn't parabolic.", "Values are capped at 50 mₑ. A heavier mass is only rough, and the interpolation's noise can make it far too light.", "Coordinates of k are in the reciprocal axes of the conventional cell.", "The remaining notes are on the crystal's structure and ground state.", "r²SCAN makes azides too stable beside N₂. So an azide can seem stable though the real one would release energy by giving off N₂.", "The gap in r²SCAN is typically 20 to 30% too narrow, by our tests."], "caution": "Some of these results are doubtful; see the notes after them.", "structure": {"cell": {"a": 21.666, "b": 6.842, "c": 7.443}, "sites": [["Cs", "4a", 0.0154, 0.1769, 0], ["Cs", "4a", 0.1953, 0.181, 0.2552], ["Zn", "4a", 0.1309, 0.571, 0.7665], ["N", "4a", 0.0561, 0.2309, 0.413], ["N", "4a", 0.0572, 0.3384, 0.5331], ["N", "4a", 0.056, 0.4481, 0.6571], ["N", "4a", 0.0945, 0.8062, 0.2008], ["N", "4a", 0.1089, 0.6724, 0.1157], ["N", "4a", 0.1073, 0.8576, 0.7381], ["N", "4a", 0.1239, 0.5321, 0.0308], ["N", "4a", 0.1354, 0.0009, 0.775], ["N", "4a", 0.1599, 0.1468, 0.8109], ["N", "4a", 0.2059, 0.5347, 0.6188], ["N", "4a", 0.2286, 0.6801, 0.5581], ["N", "4a", 0.2482, 0.8165, -0.0028]], "relaxed_in": "r²SCAN", "starting_structure": "a measured one from the Crystallography Open Database"}, "values": {"electron_mass_mₑ": 4.2, "electron_masses_by_direction_mₑ": {"along b": 2.1, "along a": 7.0, "along c": 11}, "electron_density_of_states_mass_mₑ": 5.1, "effective_density_of_conduction_states_at_300_K_per_cm3": 2.9e+20, "conduction_bottom_at": "zone-boundary point k = (0, 0.5, 0)", "distance_to_the_next_conduction_band_eV": 0.0, "hole_mass_mₑ": "over 50", "hole_masses_by_direction_mₑ": {"along c": "over 50", "along b": "over 50", "along a": "over 50"}, "hole_density_of_states_mass_mₑ": 23, "effective_density_of_valence_states_at_300_K_per_cm3": 2.8e+21, "valence_top_at": "zone-boundary point k = (0, 0.5, 0)", "distance_to_the_next_valence_band_eV": 0.0}, "ground_state": {"method": "r²SCAN", "program": "dft", "energy_above_hull_meV_per_atom": 166, "magnetic_order": "none"}, "notes_on_the_results": {"notes": ["Holes, whose edge lies at the zone-boundary point k = (0, 0.5, 0): 63 mₑ along c, 81 along b and 420 along a, with a harmonic mean of 98. Their density-of-states mass, with all bands and valleys, is 23.0 mₑ. At the edge's own wavevector, the next band lies 0.01 eV lower. Among the states within 0.1 eV of the edge, that vertical distance falls to zero."], "on_the_method": {"known_error": "We have no test on bands as narrow as its electrons' and holes', whose masses depend strongly on the functional, and whose real carriers often hop as small polarons."}}, "run_times": {"this_property": ["r²SCAN single point with band energies, 6 runs (60 atoms, 12 k-points): from 16 s (bands at 2 k-points) to 5.6 min (bands at 320 k-points) on 16 vCPUs (AMD EPYC), summing to 15 min.", "BoltzTraP2, band interpolation and Boltzmann transport (60 atoms, 25 bands, 180 irreducible k-points): 6 s on 4 vCPUs (AMD EPYC).", "Together these used 4.1 vCPU-hours."]}}